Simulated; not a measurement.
{"formula": "Hg3CdS4", "space_group": "I-42m", "property": "surface energy and band edges", "of": {"face": "(0 0 1)", "termination": "half a plane of Hg, with 2 S at 1.48 Å beneath it as cut"}, "method": {"name": "r²SCAN+rVV10 on a slab, with HSE06 for the band edges that are marked so", "program": "dft", "known_error": "In our tests on ten faces, ionisation energies were on average 0.4 eV off in HSE06 and 0.8 in r²SCAN, and up to 1.1 and 1.7 too low (MgO), and seven faces' affinities 0.3 and 0.4 eV off on average, and up to 0.9 and 1.2; the surface energy is untested."}, "notes": ["The cut leaves half of one plane on each side, and a face that ends in a whole plane can have very different values.", "The cut breaks 11.6 Hg–S (2.55 Å) bonds per nm², for the two new faces together.", "The slab is bare and stoichiometric. A learned potential (PET-OMat) chose its cut and starting positions, from which r²SCAN+rVV10 relaxed it, with its middle held. A reconstruction may have been missed.", "The remaining notes are on the crystal's structure and ground state.", "The ground state's two gaps alone don't show whether spin–orbit coupling has inverted the bands."], "caution": "Some of these results are doubtful; see the notes after them.", "values": {"surface_energy_J_per_m2": 0.32, "ionisation_energy_eV": 5.67, "electron_affinity_eV": 5.47, "ionisation_energy_hse06_eV": 6.0, "electron_affinity_hse06_eV": 5.18, "gap_at_face_eV": 0.19, "tensile_surface_stress_averaged_over_directions_N_per_m": 0.2, "outer_atoms_move_out_from_slab_middle_A": {"Hg": -1.2}}, "structure": {"cell": {"a": 5.883, "c": 11.767}, "sites": [["Hg", "2a", 0, 0, 0], ["Hg", "4d", 0, 0.5, 0.25], ["Cd", "2b", 0, 0, 0.5], ["S", "8i", 0.2484, 0.2484, 0.3758]], "relaxed_in": "r²SCAN+rVV10", "starting_structure": "a calculated one from the Alexandria database", "slab": {"atoms": 32, "thickness_A": 23.5, "surface_cell": {"a": 5.88, "b": 5.88, "gamma": 90.0}}}, "ground_state": {"method": "r²SCAN+rVV10", "program": "dft", "energy_above_hull_meV_per_atom": 35, "magnetic_order": "none"}, "notes_on_the_results": {"notes": ["Relaxing moves Hg atoms by up to 1.2 Å, so the values are of a face that has rearranged, and may no longer end as it was cut.", "The values leave out spin–orbit coupling, which takes the crystal's gap from 0.19 to 0.14 eV, and can move both band edges. If it inverts the bands, the real face may have states that cross the gap.", "The remaining notes are on the crystal's structure and ground state.", "In r²SCAN+rVV10, a gap as narrow as this crystal's is often half the real one, or less."]}, "run_times": {"this_property": ["The learned potential PET-OMat, first guess at the structure, which DFT may not use (8 atoms): 15 s on 4 vCPUs (Intel Xeon).", "The learned potential PET-OMat, screening and relaxations of candidate slabs, 3 runs (at most 128 atoms): from 39 s (1 face) to 3.3 min (13 faces) on 16 vCPUs (Intel Xeon), summing to 5.4 min.", "r²SCAN+rVV10 relaxation in a fixed cell (24 atoms, 16 k-points, cell with vacuum, 4 steps): 4 s on one H100 GPU.", "r²SCAN+rVV10 relaxation in a fixed cell, 5 runs (cell with vacuum): from 16 s (32 atoms, 16 k-points, 2 steps) to 2.3 min (64 atoms, 8 k-points, 7 steps) on 16 vCPUs (AMD EPYC), summing to 5.4 min.", "r²SCAN+rVV10 relaxation in a fixed cell (24 atoms, 16 k-points, cell with vacuum, 7 steps): 3.6 min on 4 vCPUs (Intel Xeon Platinum 8488C).", "r²SCAN+rVV10 single point, 9 runs: from 15 s (8 atoms, 144 k-points) to 2.7 min (40 atoms, 16 k-points, cell with vacuum) on 4 vCPUs, summing to 9.2 min.", "r²SCAN+rVV10 single point (24 atoms, 9 k-points, cell with vacuum): 3 s on one H100 GPU.", "r²SCAN+rVV10 single point, 4 runs (cell with vacuum): from 30 s (40 atoms, 16 k-points) to 75 s (64 atoms, 15 k-points) on 16 vCPUs (AMD EPYC), summing to 3.4 min.", "r²SCAN+rVV10 single point with band energies, 3 runs (cell with vacuum): from 50 s (32 atoms, 25 k-points, bands at 28 k-points) to 3.5 min (64 atoms, 15 k-points, bands at 18 k-points) on 16 vCPUs (AMD EPYC), summing to 5.2 min.", "r²SCAN+rVV10 single point with band energies, 2 runs (8 atoms, bands at 1 k-point): 7 s (75 k-points) and 23 s (5×5×5 k-mesh) on 4 vCPUs.", "HSE06 single point (8 atoms, 75 k-points): 13 s on 16 vCPUs (Intel Xeon 6975P-C).", "HSE06 single point with band energies (8 atoms, 75 k-points, bands at 3 k-points): 22 s on 16 vCPUs (AMD EPYC).", "HSE06 single point, 2 runs (24 atoms, 9 k-points, cell with vacuum): 4.4 to 9.6 min each on 16 vCPUs.", "HSE06 single point (48 atoms, 6 k-points, cell with vacuum): 44 min on 32 vCPUs (AMD EPYC).", "Together these used 33 vCPU-hours and 7 s of an H100.", "These runs were for 4 cuts of its faces together."]}}